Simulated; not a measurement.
{"formula": "ErPt2Si2", "space_group": "P4/nmm", "property": "shifts of the vibrations at Γ with pressure", "method": {"name": "harmonic modes at Γ, from force constants by perturbation theory in r²SCAN, in cells with 2% less and more volume, with the shape and atoms relaxed", "program": "Our DFT code, with our own scripts for the modes and their slopes", "known_error": "In our only test on a metal, Sb, the slope was nearly twice the measured one, while in 14 insulators without moments, half of 62 measured slopes, all under 10 cm⁻¹ per GPa, were met within 0.4."}, "notes": ["A Grüneisen parameter is −d ln ν/d ln V, and a slope is that times the frequency over the bulk modulus, both at zero pressure and 0 K.", "In our tests, two codes' Grüneisen parameters differed by up to 0.15 for lines above 170 cm⁻¹, and mostly by up to 0.4 for those from 90 to 150, and none under 90 was compared. For a line near 90 cm⁻¹ that pressure softens fast, they were −5.9 and −4.4.", "In our tests on 20 non-magnetic metals in r²SCAN, 1.5 times the k-points along each axis changed the highest line's Grüneisen parameter by 3% or less in 18, and by 10 and 14% in the other two.", "The k-points can move a metal's low modes far: in our tests a denser mesh raised one by half in one metal, and made a large imaginary one real in another.", "Our tests of these vibrations against measurement had no crystal with a partly filled 4f shell in the core.", "The values leave out spin–orbit coupling.", "The remaining notes are on the crystal's structure and ground state.", "Er is calculated as trivalent, with its 4f electrons held in the core, so their moment and levels are left out. Its PAW file is pslibrary's, regenerated with an added f projector that was set by agreement with VASP.", "The ground state's values with spin–orbit coupling are our DFT code's without it, plus the changes that VASP finds in r²SCAN, since our DFT code can't add it with our PAW files that hold 4f electrons in the core."], "caution": "Some of these results are doubtful; see the notes after them.", "values": {"highest_mode_slope_cm-1_per_GPa": 5.6, "highest_mode_gruneisen_parameter": 2.29, "least_gruneisen_parameter_of_modes_from_50_cm-1": 1.4, "modes": [{"frequency_cm-1": 61, "symmetry": "B1g", "allowed_in": "Raman", "gruneisen_parameter": 2.4, "slope_cm-1_per_GPa": 0.9, "kinetic_energy_and_motion": "Pt 100%"}, {"frequency_cm-1": 65, "symmetry": "Eu", "allowed_in": "infrared", "gruneisen_parameter": 1.7, "slope_cm-1_per_GPa": 0.6, "kinetic_energy_and_motion": "Pt 91%"}, {"frequency_cm-1": 78, "symmetry": "Eg", "allowed_in": "Raman", "gruneisen_parameter": 1.4, "slope_cm-1_per_GPa": 0.7, "kinetic_energy_and_motion": "Pt 77%"}, {"frequency_cm-1": 85, "symmetry": "Eg", "allowed_in": "Raman", "gruneisen_parameter": 3.8, "slope_cm-1_per_GPa": 1.9, "kinetic_energy_and_motion": "Er 79%, Pt 17%"}, {"frequency_cm-1": 90, "symmetry": "A1g", "allowed_in": "Raman", "gruneisen_parameter": 2.4, "slope_cm-1_per_GPa": 1.3, "kinetic_energy_and_motion": "Er 99%"}, {"frequency_cm-1": 101, "symmetry": "A2u", "allowed_in": "infrared", "gruneisen_parameter": 2.5, "slope_cm-1_per_GPa": 1.5, "kinetic_energy_and_motion": "Er 72%, Pt 27%"}, {"frequency_cm-1": 101, "symmetry": "Eu", "allowed_in": "infrared", "gruneisen_parameter": 2.9, "slope_cm-1_per_GPa": 1.7, "kinetic_energy_and_motion": "Er 70%, Pt 28%"}, {"frequency_cm-1": 105, "symmetry": "Eg", "allowed_in": "Raman", "gruneisen_parameter": 5.1, "slope_cm-1_per_GPa": 3.2, "kinetic_energy_and_motion": "Pt 89%"}, {"frequency_cm-1": 122, "symmetry": "A2u", "allowed_in": "infrared", "gruneisen_parameter": 1.8, "slope_cm-1_per_GPa": 1.3, "kinetic_energy_and_motion": "Pt 96%"}, {"frequency_cm-1": 146, "symmetry": "A1g", "allowed_in": "Raman", "gruneisen_parameter": 1.9, "slope_cm-1_per_GPa": 1.6, "kinetic_energy_and_motion": "Pt 96%"}, {"frequency_cm-1": 281, "symmetry": "Eu", "allowed_in": "infrared", "gruneisen_parameter": 1.71, "slope_cm-1_per_GPa": 2.9, "kinetic_energy_and_motion": "Si 92%; stretches Pt–Si"}, {"frequency_cm-1": 291, "symmetry": "B1g", "allowed_in": "Raman", "gruneisen_parameter": 1.79, "slope_cm-1_per_GPa": 3.1, "kinetic_energy_and_motion": "Si 100%; stretches Pt–Si"}, {"frequency_cm-1": 298, "symmetry": "Eg", "allowed_in": "Raman", "gruneisen_parameter": 1.65, "slope_cm-1_per_GPa": 2.9, "kinetic_energy_and_motion": "Si 92%; stretches Pt–Si"}, {"frequency_cm-1": 318, "symmetry": "Eu", "allowed_in": "infrared", "gruneisen_parameter": 1.76, "slope_cm-1_per_GPa": 3.3, "kinetic_energy_and_motion": "Si 89%; stretches Pt–Si"}, {"frequency_cm-1": 335, "symmetry": "A2u", "allowed_in": "infrared", "gruneisen_parameter": 1.68, "slope_cm-1_per_GPa": 3.3, "kinetic_energy_and_motion": "Si 89%; stretches Pt–Si"}, {"frequency_cm-1": 355, "symmetry": "Eg", "allowed_in": "Raman", "gruneisen_parameter": 1.88, "slope_cm-1_per_GPa": 4.0, "kinetic_energy_and_motion": "Si 90%; stretches Pt–Si"}, {"frequency_cm-1": 396, "symmetry": "A2u", "allowed_in": "infrared", "gruneisen_parameter": 2.08, "slope_cm-1_per_GPa": 4.9, "kinetic_energy_and_motion": "Si 97%; stretches Pt–Si"}, {"frequency_cm-1": 409, "symmetry": "A1g", "allowed_in": "Raman", "gruneisen_parameter": 2.29, "slope_cm-1_per_GPa": 5.6, "kinetic_energy_and_motion": "Si 96%; stretches Pt–Si"}], "bulk_modulus_GPa": 168, "percent_change_of_axes_for_1_percent_of_volume": {"a": 0.44, "c": 0.12}}, "structure": {"origin_choice": 2, "cell": {"a": 4.136, "c": 9.886}, "sites": [["Er", "2c", 0.25, 0.25, 0.2516], ["Pt", "2a", 0.75, 0.25, 0], ["Pt", "2c", 0.25, 0.25, 0.6258], ["Si", "2b", 0.75, 0.25, 0.5], ["Si", "2c", 0.25, 0.25, 0.865]], "relaxed_in": "r²SCAN", "starting_structure": "a calculated one from the Materials Project"}, "ground_state": {"method": "r²SCAN", "program": "our DFT code", "energy_above_hull_meV_per_atom": 0, "magnetic_order_without_4f_moments": "none"}, "notes_on_the_results": {"notes": ["If it's really a metal, free electrons largely hide the infrared lines.", "A separate calculation of its harmonic spectrum, by frozen waves, found no imaginary mode at its own wavevectors."]}, "run_times": {"this_property": ["Our DFT code, r²SCAN relaxation in a fixed cell, 5 runs (10 atoms, 576 k-points): from 11 s (2 steps) to 25 s (4 steps) on 16 vCPUs (Intel Xeon), summing to 79 s.", "Our DFT code, r²SCAN DFPT Γ-point phonons with their ground state, 3 runs (10 atoms, 576 k-points): 6.4 to 9.5 min each on 16 vCPUs (Intel Xeon), summing to 24 min.", "Together these used 6.6 vCPU-hours."]}}